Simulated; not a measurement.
{"step": "tmm* → CH2C(CH)CH2* + H*", "abbreviations": {"tmm": "trimethylenemethane, C4H6"}, "face": "Ru(10-11)", "about": "Part of a network of reactions for the thermal atomic layer deposition of Ru on itself. The slab was cut from the crystal at rev-vdW-DF2's lattice (a = 2.711, c = 4.276 Å), and is 6.5 Å thick, with its lowest 50% of atoms held. In rev-vdW-DF2 its surface energy is 10% above that of the lowest face that was tried, (0001). In rev-vdW-DF2's tests of this slab with Cl, CO and an adatom, a finer k-mesh than the energies' moved an energy of adsorption by up to 0.02 eV (1.0%), a wider cell (where the site was the same) by 0.008 eV (0.4%), and more held layers by 0.09 eV (4.8%), where the percentages are of those energies' mean size.", "method": "Plane-wave PAW DFT in our DFT code. rev-vdW-DF2 made the structures and vibrations, from starts that learned potentials proposed, and r²SCAN+rVV10, optB88-vdW and RPBE are single points on those structures. optB88-vdW is close kin to rev-vdW-DF2, so their agreement shows little, and RPBE has no dispersion, so it binds large fragments too weakly. A star marks what is adsorbed. Each fragment is alone in its cell on a clean face, where a film that grows is crowded and rough. Energies are electronic, with no zero-point energy unless they say so. The slab is Ru56, with its lowest 28 atoms held, in a cell of 0.93 nm² by 22.5 Å, with a dipole correction. Its k-mesh is 2×2 shifted for structures and 3×3 for energies, which are extrapolated from a Gaussian smearing of 0.2 eV. Each energy had a search for lower electronic states. rev-vdW-DF2's also tested for a magnet, and the other methods have spin only where it found one. Wavenumbers are with the slab held still, so by the reduced mass the stretch of a bond to one of its atoms is too low, by up to about half where that atom is much the lighter. Reactants and products are each at their lowest found, and apart, from runs that aren't among those timed here. Atoms count as bonded within 1.22 times the sum of their covalent radii plus 0.1 Å, and hollows of different stacking aren't told apart.", "search": "The learned potential PET-MAD began 18 scans and 40 guesses with the bonds half made, and refined the lowest, which it also tried at 24 other places. Another learned potential climbed from 32 copies of the lowest tops. DFT tried 4 of the lowest paths, and a lower one may exist. Moves between sites and conformers are taken to be faster than the step. One calculator jumped between all these structures, which is the likely cause of any warning on its trajectory's energy.", "known_errors": ["Against 15 barriers of small molecules on Ru, Rh, Ir and NiAl, derived from measurements (three are those of functionals that match molecular beams, one of them RPBE), the mean absolute error was 0.41 eV (46% of the mean size) in rev-vdW-DF2, 0.50 (55%) in r²SCAN+rVV10, 0.35 (39%) in optB88-vdW and 0.16 (18%) in RPBE. On average rev-vdW-DF2 put the 7 from the gas 0.56 eV (77%) too low, the 5 splittings on the surface 0.29 eV (31%) too low and the 3 recombinations 0.28 eV (22%) too high. In rev-vdW-DF2, 29 differences between them of over 0.2 eV (0.87 on average) were 58% off, and 86% had the right sign. So rev-vdW-DF2 missed our pass mark (0.2 eV and 25%, with differences under 50% off and 85% right in sign). RPBE met it. Trends between faces are barely tested. No measured case had a halogen, a precursor or a large ligand, or was on Mo or a silicide.", "A random 162 steps were searched again on PET-MAD alone, about three times as hard and from another seed. In rev-vdW-DF2 its top was over 0.1 eV lower (about 14% of a typical barrier) in 24, and that much higher in 11. Only 10 of the lower ones were converged saddles that lead to the products, and those were at most 0.5 eV lower.", "As a test of the program alone, VASP made r²SCAN+rVV10 single points on the same structures for 1099 steps of smaller fragments without spin. Its barriers differed from our DFT code's by a mean 0.004 eV (0.6% of their mean size), and by at most 0.03."], "outcome": "The top is a saddle that was converged on DFT's forces, with a negative curvature along its mode. DFT relaxations from its two sides gave the structures before and after it. Those could stop at 0.05 eV/Å, so either may be a shelf and no true minimum.", "top_above_the_reactants_eV": {"rev-vdW-DF2": 0.47, "r²SCAN+rVV10": 0.49, "optB88-vdW": 0.53, "RPBE": 0.48, "range": "0.06 eV, 12% of their mean size (0.06 eV without RPBE)"}, "reaction_energy_eV": {"rev-vdW-DF2": -0.13, "r²SCAN+rVV10": -0.21, "optB88-vdW": -0.04, "RPBE": -0.05, "range": "0.17 eV, 158% of their mean size (0.17 eV without RPBE)", "signs": "agree"}, "rates": {"about": "By transition-state theory, at kT/h over the highest in free energy of the top and the two sides, with no tunnelling, diffusion or count of equivalent paths. Where two fragments meet, a constant is per site, and is to be multiplied by both coverages. The adsorbate's atoms vibrate harmonically on a rigid slab, with imaginary modes and those under 50 cm⁻¹ raised to that, which understates the entropy of what is loosely bound.", "°C": [200, 300, 400], "forward": {"rev-vdW-DF2_zero_point_change_to_the_top_eV": -0.12, "rev-vdW-DF2_prefactor_over_the_top_at_300_°C_per_s": "8.2e+12", "log10_rate_constant_per_s": {"rev-vdW-DF2": [9.1, 9.9, 10.4], "r²SCAN+rVV10": [9.0, 9.7, 10.3], "optB88-vdW": [8.5, 9.3, 9.9], "RPBE": [9.1, 9.8, 10.3], "range": [0.6, 0.6, 0.5], "range_without_RPBE": [0.6, 0.6, 0.5]}}, "backward": {"rev-vdW-DF2_zero_point_change_to_the_top_eV": 0.0, "rev-vdW-DF2_prefactor_over_the_top_at_300_°C_per_s": "9.2e+12", "log10_rate_constant_per_s": {"rev-vdW-DF2": [6.5, 7.6, 8.5], "r²SCAN+rVV10": [5.5, 6.9, 7.8], "optB88-vdW": [6.8, 7.9, 8.7], "RPBE": [7.3, 8.3, 9.0], "range": [1.8, 1.4, 1.2], "range_without_RPBE": [1.3, 1.0, 0.9]}}}, "in_rev-vdW-DF2": {"apart": {"tmm*": "C to 1 Ru; C to 2 Ru (×3)", "CH2C(CH)CH2*": "C to 2 Ru (×2); C to 1 Ru (×2)", "H*": "H to 3 Ru"}, "along_the_path": {"before": {"eV_against_the_top_on_the_structures_mesh": -0.36, "parting_C8–H9_Å": 1.14, "bonded": "C to 1 Ru (×2); C to 2 Ru (×2)"}, "top": {"eV_against_the_top_on_the_structures_mesh": 0.0, "parting_C8–H9_Å": 1.65, "bonded": "C to 1 Ru (×2); C to 2 Ru (×2); H to 1 Ru"}, "after": {"eV_against_the_top_on_the_structures_mesh": -0.49, "parting_C8–H9_Å": 2.72, "bonded": "C to 1 Ru (×2); C to 2 Ru (×2); H to 3 Ru"}}, "at_the_top": {"bonds_to_the_slab_Å": {"C1–Ru(s)": [2.14], "C4–Ru(s)": [2.44, 2.45], "C5–Ru(s)": [2.15], "C8–Ru(s)": [2.09, 2.14], "H9–Ru(s)": [1.66]}, "own_bonds_Å": {"C1–C4": 1.46, "C4–C5": 1.45, "C4–C8": 1.49}, "bader_charge_e": -0.6, "bader_charges_e": {"C1": -0.17, "C4": -0.08, "C5": -0.15, "C8": -0.3}, "work_function_eV": {"clean": 5.2, "with_it": 4.51}, "d_band_centre_of_the_bonded_atoms_when_clean_eV": -1.38, "largest_move_of_a_slab_atom_Å": 0.1, "wavenumbers_cm-1": "832i 100 137 246 340 364 403 472 490 537 555 655 691 811 828 860 938 958 978 1091 1231 1252 1382 1404 1830 2887 2895 2995 3024 3075", "structure_Å": "C1 0.00 0.00 1.85; H2 0.79 0.70 2.18; H3 0.08 -0.97 2.35; C4 -1.34 0.58 1.79; C5 -2.51 -0.16 2.20; H6 -2.34 -1.14 2.65; H7 -3.33 0.41 2.65; C8 -1.49 2.03 1.47; H9 0.01 2.70 1.42; H10 -1.70 2.67 2.35; Ru(s) -0.25 -0.16 -0.27; Ru(s) -2.94 -0.19 0.09; Ru(s) -0.28 2.57 -0.21; Ru(s) -2.95 2.58 0.08"}}, "run_times": ["a search for a fragment's poses with the learned potential PET-MAD (66 atoms): 326 s on 16 vCPUs (AMD EPYC).", "a search for a step's saddles with the learned potential PET-MAD (66 atoms): 444 s on 16 vCPUs (Intel Xeon).", "rev-vdW-DF2 search for a saddle and its ends in our DFT code, with the learned potential PET-MAD choosing the steps, 2 runs (66 atoms): 328 to 565 s each on 16 vCPUs (AMD EPYC).", "rev-vdW-DF2 relaxation of a slab in our DFT code (56 atoms): 27 s on 16 vCPUs (AMD EPYC).", "rev-vdW-DF2 single point on a slab in our DFT code, with a search for lower electronic states, 3 runs (56 to 66 atoms): 19 to 419 s each on 16 vCPUs (AMD EPYC, Intel Xeon).", "r²SCAN+rVV10 single point on a slab in our DFT code, with a search for lower electronic states, 2 runs (56 to 66 atoms): 120 to 134 s each on 16 vCPUs (AMD EPYC).", "optB88-vdW single point on a slab in our DFT code, with a search for lower electronic states, 2 runs (56 to 66 atoms): 34 to 45 s each on 16 vCPUs (AMD EPYC).", "RPBE single point on a slab in our DFT code, with a search for lower electronic states, 2 runs (56 to 66 atoms): 32 to 65 s each on 16 vCPUs (AMD EPYC, Intel Xeon).", "searches for saddles and their ends with a learned potential, and not DFT (66 atoms): 16 s on one shared H100.", "rev-vdW-DF2 force constants of an adsorbate by finite differences in our DFT code, 2 runs (66 atoms): 316 to 993 s each on 16 vCPUs (AMD EPYC, Intel Xeon)."]}